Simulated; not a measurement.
{"formula": "Sr3Au2P4", "space_group": "C2/m", "property": "Mössbauer parameters", "of": {"nucleus": "197Au"}, "method": {"name": "r²SCAN", "program": "dft", "known_error": "Those of linear gold(I) were 11 to 38% too small, and those of square-planar gold(III) up to 1.9 mm/s off, most of all where the measured one is near zero."}, "notes": ["Spin–orbit coupling is left out, which can move the gradients at and beside Au. In our tests it moved some heavy elements' by next to nothing, and Bi's in Bi₂Se₃ by over half.", "The line was fitted to shifts from −1.47 to +2.45 mm/s, so one outside that range may be further off."], "structure": {"cell": {"a": 11.207, "b": 4.429, "c": 8.255, "beta": 96.87}, "sites": [["Sr", "2a", 0, 0, 0], ["Sr", "4i", 0.3342, 0, 0.3277], ["Au", "4i", 0.388, 0, 0.7237], ["P", "4i", 0.0597, 0, 0.3944], ["P", "4i", 0.2749, 0, 0.9596]], "relaxed_in": "r²SCAN", "starting_structure": "a calculated one from the Alexandria database"}, "values": {"sites": {"Au": {"isomer_shift_mm_per_s": null, "quadrupole_splitting_mm_per_s": 3.93, "Vzz_1e21_V_per_m2": 36.9, "asymmetry": 0.17, "Vzz_axis": "at 90° to its shortest bond (to P)"}}}, "ground_state": {"method": "r²SCAN", "program": "dft", "energy_above_hull_meV_per_atom": 111, "magnetic_order": "none"}, "notes_on_the_results": {"notes": ["The parameters are for atoms at rest. Velocities are for the γ ray of 77.3 keV. The splitting has the sign of eQVzz, for the ground level's tabulated quadrupole moment Q of +547 mb (Stone, IAEA, INDC(NDS)-0833, 2021).", "At Au the isomer shift comes out as +2.98 mm/s.", "By Löwdin's projections in the DFT code, Au's d orbitals hold 9.61 electrons, and dxy + dx²−y² − (dxz + dyz)/2 − dz² is −0.06, with z along the axis of Vzz. These counts move charge from anions to cations, so they compare only between sites with like neighbours, and to about 0.03 electron. A positive imbalance makes Vzz more positive, but uneven p orbitals, which aren't counted, often outweigh it.", "The isomer shift is against a source in Pt, from the density at the nucleus by a straight line that is fitted to the measured shifts of 12 sites. It misses those by nearly a fifth of their range, so the shift isn't given as a value."]}, "run_times": {"this_property": ["r²SCAN single point with electric field gradients (9 atoms, 1,920 k-points): 33 s on 16 vCPUs (Intel Xeon).", "r²SCAN single point with electric field gradients on a coarser k-mesh as a check (9 atoms, 960 k-points): 1.7 min on 4 vCPUs (Intel Xeon).", "r²SCAN single point (9 atoms, 450 k-points): 22 s on 16 vCPUs (Intel Xeon).", "Together these used 21 vCPU-minutes."]}}